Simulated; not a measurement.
{"formula": "K2Cr2TiSe6", "space_group": "C2/m", "property": "relaxed structure and formation energy", "method": {"name": "r²SCAN+rVV10", "program": "dft"}, "notes": ["A learned potential took the relaxation's first steps, and DFT finished it. No distortion of lower symmetry was looked for, except any that an order of spins or orbitals brings, so the crystal may be unstable against one.", "The hull is built from a list of measured and predicted phases of these elements, in the same method. Most of those were relaxed by a learned potential and then loosely by DFT, which in a few left the potential's cell as it was.", "In our tests the cohesive energies of 22 transition metals missed by 0.4 eV per atom on average, and a compound carries its elements' errors in proportion.", "A label such as Se1 counts that element's sites, in the structure's order.", "Our list of phases has no other structure of this formula, so none was compared.", "Without a U, the gap in r²SCAN+rVV10 of a compound with moments on an open d shell can be several times too narrow.", "r²SCAN+rVV10 can choose the wrong magnetic order, or give one to a crystal that really has none."], "caution": "Some of these results are doubtful; see the notes after them.", "structure": {"cell": {"a": 6.385, "b": 11.07, "c": 7.956, "beta": 105.38}, "sites": [["K", "4g", 0, 0.1654, 0], ["Cr", "4h", 0, 0.3323, 0.5], ["Ti", "2c", 0, 0, 0.5], ["Se", "4i", 0.2771, 0, 0.3154], ["Se", "8j", 0.2302, 0.1665, 0.6847]], "relaxed_in": "r²SCAN+rVV10", "before_relaxation": {"source": "a calculated one from the Alexandria database", "space_group": "C2/m", "cell": {"a": 6.425, "b": 11.134, "c": 8.096, "beta": 105.1}, "sites": [["K", "4g", 0, 0.1654, 0], ["Cr", "4h", 0, 0.3323, 0.5], ["Ti", "2c", 0, 0, 0.5], ["Se", "4i", 0.2792, 0, 0.3182], ["Se", "8j", 0.2293, 0.1674, 0.6818]]}}, "values": {"formation_energy_eV_per_atom": -1.192, "energy_above_hull_meV_per_atom": 0, "cohesive_energy_eV_per_atom": 3.96, "band_gap_eV": 0.7, "gap_is_direct": false, "least_direct_gap_eV": 0.75, "density_g_per_cm3": 4.31, "volume_Å3_per_atom": 24.65, "magnetic_order": "ferromagnetic", "kind_of_order_is_decided_in_this_method": false, "net_moment_μB_per_formula_unit": 6.0, "dimensions_of_bonding": 3, "is_polar": false, "nearest_neighbours_Å": {"Cr–Se": 2.54, "Ti–Se": 2.56, "K–Se": 3.23}, "neighbours": {"K": "6 Se at 3.23 Å", "Cr": "6 Se (2 at 2.54, 2 at 2.55 and 2 at 2.56 Å) [CrSe₆ octahedron]", "Ti": "6 Se (4 at 2.56 and 2 at 2.58 Å) [TiSe₆ octahedron]", "Se1": "2 Cr at 2.55 Å, 1 Ti at 2.58 Å and 2 K at 3.23 Å", "Se2": "2 Cr at 2.54 and 2.56 Å, 1 Ti at 2.56 Å and 2 K at 3.23 Å"}, "shortest_distances_of_other_pairs_Å": {"K–K": 3.66, "Cr–Cr": 3.68, "Cr–Ti": 3.68}, "lowest_mixture_of_other_formulas": [{"formula": "KCr3Se5", "space_group": "C2/m", "share_of_atoms": 0.545, "formation_energy_eV_per_atom": -0.995, "structure_is_by_analogy": true}, {"formula": "K2TiSe3", "space_group": "C2/c", "share_of_atoms": 0.364, "formation_energy_eV_per_atom": -1.446, "structure_is_by_analogy": true}, {"formula": "TiSe2", "space_group": "P-3m1", "share_of_atoms": 0.091, "formation_energy_eV_per_atom": -1.304, "structure_is_from": "the Materials Project"}], "energy_above_that_mixture_meV_per_atom": -4}, "notes_on_the_results": {"notes": ["Through its 6 Se, Cr shares edges with 3 Cr and 3 Ti. Through its 6 Se, Ti shares edges with 6 Cr. That count leaves out K.", "The formation energy is relative to bcc K, antiferromagnetic bcc Cr, ω-Ti (lower in r²SCAN+rVV10 than its usual form) and trigonal Se.", "The relaxed crystal is itself among the listed phases, one from Alexandria.", "The magnetic order is undecided, since the lowest states are too close to rank with confidence.", "The band gap runs from the top of the valence bands at Γ in the majority spin to the bottom of the conduction bands at the zone-boundary point k = (0.5, 0.5, −0.5) in the other. The least direct gap within one spin lies at Γ. Here k is in the reciprocal axes of the conventional cell."], "on_the_method": {"known_error": "On compounds with a large volume per atom in our tests, it missed measured formation enthalpies by 0.06 eV per atom and volumes by 1.7% on average. Its competing phases and elements may have used any of our builds. Put on one zero, their energies agreed within 0.13 meV per atom in nine of ten, but about one magnetic run in fifty ended in another state."}}, "run_times": {"relaxation_and_ground_state": ["The learned potential PET-OMat, first guess at the structure, which DFT may not use (11 atoms): 12 s on 4 vCPUs (AMD EPYC).", "r²SCAN+rVV10 single point, 5 runs (11 atoms): from 12 s (48 k-points, light settings) to 26 s (48 k-points, spin-polarised, light settings) on 4 vCPUs (Intel Xeon), summing to 1.8 min.", "r²SCAN+rVV10 single point, 16 runs (spin-polarised): from 8 s (22 atoms, 32 k-points, light settings) to 48 s (22 atoms, 24 k-points, light settings) on 16 vCPUs, summing to 5.1 min.", "r²SCAN+rVV10 relaxation (11 atoms, 80 k-points, spin-polarised, 5 steps): 24 s on 16 vCPUs (Intel Xeon).", "r²SCAN+rVV10 single point with band energies, 2 runs (11 atoms, 160 k-points, spin-polarised): 24 s (bands at 43 k-points) and 88 s (bands at 166 k-points) on 16 vCPUs (Intel Xeon).", "Together these used 2.1 vCPU-hours."]}}